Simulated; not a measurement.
{"formula": "SrSn2Se3", "space_group": "Pmc2_1", "property": "Bader charges", "method": {"name": "r²SCAN+rVV10, with Bader's analysis of the density", "program": "our DFT code", "known_error": "In our tests on over 100 crystals, our DFT code's and VASP's mean charges of an element differed by 0.01 e in the median, and by about 0.3 e at most, in perchlorates, where our DFT code's match a calculation with all the electrons."}, "notes": ["Sites are numbered by element in the order of the structure's list, and are given only where an element's atoms differ by 0.05 e or more.", "A Bader charge is not an oxidation state: in a salt it's usually smaller, and in an alloy it also counts how the atoms share the space.", "Our own script averages the atoms' charges, and gives any maximum of the density on a bond between two like atoms of a non-metal or metalloid to those atoms.", "The values leave out spin–orbit coupling."], "caution": "The crystal's structure or ground state is in some doubt; see the notes after the results.", "values": {"mean_charges_e": {"Sr": 1.49, "Sn": 0.85, "Se": -1.06}, "charges_of_unlike_sites_e": {"Sn1": 0.8, "Sn2": 0.9, "Se1": -0.89, "Se2": -1.2, "Se3": -1.1}, "mean_basin_volumes_Å3": {"Sr": 19.4, "Sn": 24.5, "Se": 33.5}}, "structure": {"cell": {"a": 4.049, "b": 11.112, "c": 7.502}, "sites": [["Sr", "2a", 0, 0.1316, 0], ["Sn", "2a", 0, 0.1807, 0.4656], ["Sn", "2b", 0.5, 0.4973, 0.5045], ["Se", "2a", 0, 0.3705, 0.6902], ["Se", "2b", 0.5, 0.0637, 0.6903], ["Se", "2b", 0.5, 0.2943, 0.208]], "relaxed_in": "r²SCAN+rVV10", "starting_structure": "a calculated one from the Alexandria database"}, "ground_state": {"method": "r²SCAN+rVV10", "program": "our DFT code", "energy_above_hull_meV_per_atom": 108, "magnetic_order": "none"}, "notes_on_the_results": {"notes": ["The remaining notes are on the crystal's structure and ground state.", "Another structure of this formula, one from Alexandria in space group Immm, lies 52 meV per atom below the crystal.", "At its size, the gap in r²SCAN+rVV10 is typically 20 to 40% too narrow, by our tests, and can be under half the real one."]}, "run_times": {"this_property": ["Our DFT code, r²SCAN+rVV10 single point with Bader charges (12 atoms, 120 k-points): 73 s on 4 vCPUs (Intel Xeon)."]}}